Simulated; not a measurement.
{"property": "how strain changes a hop's barrier", "host": "rhombohedral LaAlO3", "formula": "LaAlO3", "defect": "an interstitial He", "symbol": "He_i", "method": "Plane-wave PAW DFT, in a supercell of 160 sites with one k-point away from Γ, Gaussian smearing of 0.01 eV and no symmetry, at 0 K and without vibrations, dispersion or spin–orbit coupling. The starts are the lowest form and the highest saddle of the lowest path for long-range travel that a search with elastic bands had found in r²SCAN, without strain and with an older build. r²SCAN relaxed the atoms to 0.005 eV/Å without strain, and to 0.01 at each strain of the series. The saddle, to twice those forces, came from a minimum-mode search that tested its curvature and order once but not its ends, and was mostly followed by relaxations across that mode and our own Newton steps along it. HSE06 and PBEsol each moved the atoms again, without strain. Each method has its own lattice and elastic constants, and its cutoff's middle is 570 eV in r²SCAN, 510 eV in HSE06 and 510 eV in PBEsol. Each relaxed cell was searched for lower electronic states. A strained one starts from the unstrained structure and magnetic order, so another form may come lower under strain. Dipoles come from the stress less the perfect supercell's, averaged over the defect's own symmetry.", "known_error": "This kind missed its check against measurements. The main methods missed five measured migration volumes, all small, by 93% of their mean size on average. Only one was in a host with a gap, germanium, where r²SCAN has the right sign but over twice the size. No saddle's anisotropy was checked. A migration volume can depend on the supercell's size, mostly in oxides and Ge. In r²SCAN a larger supercell changed 13 of 77 migration volumes by over 10% and 0.5 Å³, with a median of 19% among those. Ten of them were among the 32 in oxides, and two among the five in Ge.", "definitions": "Strain and stress are positive in tension. The conventional cell's a lies along x and its b in the plane of x and y, and tensors are listed as xx, yy, zz, yz, xz and xy. The elastic dipole is minus the formation energy's slope in the strain, with the atoms' chemical potentials fixed. The relaxation volume is that energy's slope in the pressure, where 1 Å³ is 6.24 meV/GPa. It's the crystal's change of volume at a fixed number of sites. An atom's listed neighbours are only its nearest, and may leave out bonds that are over about a tenth longer. The barrier is the saddle's energy over the lowest form's, which needn't lie beside it, and leaves out the defect's formation. The migration dipole is the saddle's less the mean over the lowest form's orientations, and a positive migration volume means that pressure raises the barrier. Under biaxial strain the crystal is a film on the named plane with a free face, and under uniaxial stress a bar along the named direction with free sides, both by linear elasticity. Slopes are for the printed orientation under each equivalent plane or direction. The series takes at each sign the one that lowers the energy most, as if the defect could turn, and does so for the form and the saddle separately, so it gives the easiest copy of this hop, which needn't be enough for long-range travel. The barrier's slopes hold only while a strain splits the lowest form's orientations by less than kT.", "notes": ["This host's stress is far from linear in a strain of 1%, so its elastic constants, and the volumes and slopes that rest on them, are rough.", "This charge needn't be the stable one at a given Fermi level.", "At a uniaxial strain of +1% in r²SCAN, the lowest form may have changed its form, as its energy is 18 meV higher than the stresses account for.", "The series has no value for the lowest form at a biaxial strain of -2%, since the whole supercell distorted, so the strained host may not be stable around it.", "In r²SCAN even the far atoms around the saddle moved by a mean 0.19 Å, so its dipole probably depends on the supercell.", "The series has no value for the saddle at a biaxial strain of -2%, a biaxial strain of -1%, a uniaxial strain of -1% and a uniaxial strain of +1%, since the whole supercell distorted, so the strained host may not be stable around it."], "host_crystal": {"space_group": "R-3c", "a_b_c_Å": {"r²SCAN": [5.369, 5.369, 13.111], "HSE06": [5.359, 5.359, 13.07], "PBEsol": [5.354, 5.354, 13.05]}, "volume_per_atom_Å3": {"r²SCAN": 10.91, "HSE06": 10.83, "PBEsol": 10.8}, "bulk_modulus_GPa": {"r²SCAN": 200, "HSE06": 200, "PBEsol": 195}, "elastic_constants_in_r²SCAN_GPa": {"C11": 335, "C12": 164, "C13": 95, "C14": 47, "C24": -47, "C33": 427, "C44": 114, "C56": 47, "C66": 86}, "band_gap_eV": {"r²SCAN": 4.39, "HSE06": 5.46, "PBEsol": 3.94}, "gap_under_pressure_meV_per_GPa": {"r²SCAN": -5.9, "HSE06": -9.1, "PBEsol": -7.3}}, "lowest_form": {"charge": 0, "net_spin_μB": 0, "structure_in_r²SCAN": {"point_group_within_0.1_Å": "-1", "in_words": "One He lies between the sites, with 4 O at 2.02 to 2.03 Å and 2 La at 2.12 Å.", "nearest_atoms_Å": ["He 0.00 0.00 0.00", "O 0.11 1.58 1.25", "O -0.11 -1.58 -1.25", "O 1.54 0.77 -1.08", "O -1.54 -0.77 1.08", "La -1.51 0.85 -1.22", "La 1.51 -0.85 1.22"]}, "Bader_charges_and_volumes_in_r²SCAN": "He -0.05 e and 3.6 Å³; the perfect host's Al +2.60 e and 3.0 Å³; the perfect host's La +2.14 e and 16.6 Å³; the perfect host's O -1.58 e and 11.6 Å³", "elastic_dipole_eV": {"r²SCAN": [5.3, 6.2, 11.0, 0.5, 1.6, 3.4], "HSE06": [4.4, 6.0, 12.0, 0.8, 1.9, 4.4], "PBEsol": [3.5, 6.0, 12.0, 1.1, 1.5, 5.0]}, "relaxation_volume_Å3": {"r²SCAN": 5.9, "HSE06": 5.9, "PBEsol": 5.8}}, "saddle": {"charge": 0, "net_spin_μB": 0, "structure_in_r²SCAN": {"point_group_within_0.1_Å": "2", "in_words": "One He has 1 O at 1.74 Å and 1 La at 1.95 Å, and lies 0.95 Å from a site of O, which in the perfect crystal has 6 neighbours at a mean 2.42 Å. One O has 1 He at 1.74 Å, 2 Al at 1.98 Å, 1 La at 2.24 Å and 2 La at 2.72 Å, and lies 0.79 Å from a site of O, which in the perfect crystal has 6 neighbours at a mean 2.42 Å. The host's other largest moves are O by 0.39 Å, O by 0.39 Å, O by 0.39 Å and O by 0.39 Å.", "nearest_atoms_Å": ["O 0.87 0.00 0.00", "He -0.87 0.00 0.00", "La -2.82 0.00 0.00", "Al 0.33 1.56 1.10", "Al 0.33 -1.56 -1.10", "La 3.11 0.00 0.00", "O 1.68 0.96 2.29", "La 0.29 1.54 -2.17", "La 0.29 -1.54 2.17", "O 3.15 -1.52 -4.41", "O -4.89 3.10 -4.37", "O -4.89 -3.10 4.37"]}, "Bader_charges_and_volumes_in_r²SCAN": "He -0.06 e and 3.7 Å³; O -1.51 e and 11.1 Å³", "elastic_dipole_eV": {"r²SCAN": [21.7, 2.1, 5.9, 0.1, 0.0, 0.0], "HSE06": [20.8, 2.7, 5.6, 0.2, 0.0, 0.0], "PBEsol": [19.8, 2.4, 5.2, 0.0, 0.0, 0.0]}, "relaxation_volume_Å3": {"r²SCAN": 8.0, "HSE06": 7.8, "PBEsol": 7.6}}, "hop": {"largest_moves_between_its_ends": "He by (0.0, -1.6, 2.2) Å", "barrier_eV": {"r²SCAN": 0.93, "HSE06": 0.91, "PBEsol": 0.85}, "migration_dipole_eV": {"r²SCAN": [16.0, -3.7, -5.0, 0.1, 0.0, 0.0], "HSE06": [15.6, -2.6, -6.5, 0.2, 0.0, 0.0], "PBEsol": [15.1, -2.4, -6.8, 0.0, 0.0, 0.0]}, "migration_volume_Å3": {"r²SCAN": 2.1, "HSE06": 1.9, "PBEsol": 1.8}, "slopes_of_the_barrier": {"meV_per_%_of_biaxial_strain": {"(0 0 1)": {"r²SCAN": -145, "HSE06": -159, "PBEsol": -160}}, "meV_per_%_of_strain_under_uniaxial_stress": {"[1 0 0]": {"r²SCAN": -184, "HSE06": -175, "PBEsol": -173}, "[1 1 0], [0 1 0]": {"r²SCAN": 43, "HSE06": 35, "PBEsol": 55}}}, "classical_rates_with_an_assumed_prefactor_of_1e13_per_s": {"at_400_°C": {"log10_of_hops_per_s": {"r²SCAN": 6.0, "HSE06": 6.2, "PBEsol": 6.6}, "factor_at_1_GPa_of_pressure": {"r²SCAN": 0.8, "HSE06": 0.81, "PBEsol": 0.82}, "range_of_the_methods_in_decades": 0.6}}}, "agreement_of_the_methods": "Each of the defect's volumes and slopes has 3 methods. Of the 6 that aren't close to zero, they agree on every sign, and their range is a median 8% of the largest size.", "series_in_r²SCAN": {"hydrostatic_pressure": {"volume_change_%": [-1.5, 0.0, 1.5], "pressure_GPa": [3.11, 0.0, -2.89], "lowest_form": {"change_in_formation_energy_meV": [112, 0, -109], "mean_distance_from_He_to_its_4_nearest_O_Å": [2.01, 2.023, 2.036]}, "saddle": {"change_in_formation_energy_meV": [153, 0, -147], "mean_distance_from_He_to_its_1_nearest_O_Å": [1.723, 1.735, 1.747]}, "barrier_eV": [0.974, 0.933, 0.896]}, "biaxial_strain_on_(0 0 1)": {"strain_%": [-2.0, -1.0, 0.0, 1.0, 2.0], "stress_GPa": [-9.87, -4.75, 0.0, 4.41, 8.51], "volume_change_per_unit_strain": 1.56, "lowest_form": {"change_in_formation_energy_meV": [null, 55, 0, -73, -155], "mean_distance_from_He_to_its_4_nearest_O_Å": [null, 2.01, 2.023, 2.037, 2.051]}, "saddle": {"change_in_formation_energy_meV": [null, null, 0, -212, -411], "mean_distance_from_He_to_its_1_nearest_O_Å": [null, null, 1.735, 1.753, 1.771]}, "barrier_eV": [null, null, 0.933, 0.794, 0.678]}, "uniaxial_stress_along_[1 0 0]_unless_another_is_named": {"strain_%": [-1.0, 0.0, 1.0], "stress_GPa": [-2.92, 0.0, 3.09], "volume_change_per_unit_strain": 0.35, "lowest_form": {"direction": ["[0 1 0]", null, "[1 1 0]"], "change_in_formation_energy_meV": [16, 0, -5], "mean_distance_from_He_to_its_4_nearest_O_Å": [2.024, 2.023, 2.032]}, "saddle": {"change_in_formation_energy_meV": [null, 0, null], "mean_distance_from_He_to_its_1_nearest_O_Å": [null, 1.735, null]}, "barrier_eV": [null, 0.933, null]}}, "run_times": ["r²SCAN relaxation and search for lower states of the perfect supercell, in the DFT code (160 atoms): 339 s on 8 vCPUs (AMD EPYC).", "r²SCAN relaxation and search for lower states, in the DFT code (161 atoms): 367 s on 8 vCPUs (AMD EPYC 9755).", "r²SCAN relaxations and searches for lower states under strain of the perfect supercell, in the DFT code, 5 runs (160 atoms): 477 to 950 s each on 8 vCPUs (AMD EPYC).", "r²SCAN relaxations and searches for lower states under strain, in the DFT code (161 atoms): 1,733 s on 8 vCPUs (AMD EPYC 9755).", "r²SCAN saddle search and search for lower states, in the DFT code (161 atoms): 1,388 s on 8 vCPUs (AMD EPYC 9755).", "r²SCAN saddle searches and searches for lower states under strain, in the DFT code (161 atoms): 2,813 s on 8 vCPUs (AMD EPYC 9755).", "HSE06 relaxation and search for lower states of the perfect supercell, in the DFT code (160 atoms): 37 s on one H200.", "HSE06 relaxation and search for lower states, in the DFT code (161 atoms): 31 s on one H100.", "HSE06 saddle search and search for lower states, in the DFT code (161 atoms): 41 s on one H100.", "PBEsol relaxation and search for lower states of the perfect supercell, in the DFT code (160 atoms): 165 s on 8 vCPUs (AMD EPYC).", "PBEsol relaxation and search for lower states, in the DFT code (161 atoms): 196 s on 8 vCPUs (AMD EPYC 9755).", "PBEsol saddle search and search for lower states, in the DFT code (161 atoms): 191 s on 8 vCPUs (AMD EPYC 9755)."]}